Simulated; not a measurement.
{"formula": "HIO3", "space_group": "P2_12_12_1", "property": "infrared spectrum", "method": {"name": "r²SCAN+rVV10, from the harmonic vibrations at Γ and the Born charges, with the response to a field in r²SCAN", "program": "dft", "known_error": "In our tests of r²SCAN on 200 measured infrared and Raman lines of 41 crystals, half of the frequencies were within 1.6% and nine in ten within 7%, soft ones worst, but no intensity was compared with a measurement."}, "notes": ["By symmetry, the optical modes are 15A, seen in Raman spectra alone; and 14B1 + 14B2 + 14B3, seen in both Raman and infrared spectra.", "Only a few kinds of bond are examined in naming a mode's motion, so it may also stretch others.", "The lines are at their harmonic, transverse frequencies. Stability away from Γ wasn't calculated. Intensities are areas, averaged over directions and for a mole of the formula as it's written. A relative one has the largest as 100, and is null where symmetry forbids the line. Brackets give the direction of the field that is absorbed. Only the main shares of the kinetic energy are given.", "Harmonic stretches of bonds to H lie several per cent above the real ones.", "The values leave out spin–orbit coupling.", "The remaining notes are on the crystal's structure and ground state.", "The gap in r²SCAN+rVV10 is typically 20 to 30% too narrow, by our tests.", "With spin–orbit coupling a gap in r²SCAN+rVV10 is usually too narrow, so it needn't be nearer the real one than the gap without."], "values": {"infrared_active_lines": 42, "strongest_line_cm-1": 3121, "its_intensity_km_per_mol": 1957, "total_intensity_km_per_mol": 5140, "highest_polar_longitudinal_frequency_cm-1": 3182, "lines": [{"frequency_cm-1": 66, "symmetry": "A", "relative_intensity": null, "raman_active": true, "kinetic_energy": "I 79%, O 20%", "motion": "shifts HIO₃ groups"}, {"frequency_cm-1": 80, "symmetry": "B1 (∥ c)", "relative_intensity": 0, "raman_active": true, "kinetic_energy": "I 80%, O 20%", "motion": "shifts HIO₃ groups"}, {"frequency_cm-1": 95, "symmetry": "A", "relative_intensity": null, "raman_active": true, "kinetic_energy": "I 67%, O 33%", "motion": "shifts HIO₃ groups"}, {"frequency_cm-1": 106, "symmetry": "B3 (∥ a)", "relative_intensity": 0, "raman_active": true, "kinetic_energy": "I 78%, O 21%", "motion": "shifts HIO₃ groups"}, {"frequency_cm-1": 107, "symmetry": "B1 (∥ c)", "relative_intensity": 0, "raman_active": true, "kinetic_energy": "I 70%, O 29%", "motion": "shifts HIO₃ groups"}, {"frequency_cm-1": 127, "symmetry": "B3 (∥ a)", "relative_intensity": 0, "raman_active": true, "kinetic_energy": "I 60%, O 40%", "motion": "shifts HIO₃ groups"}, {"frequency_cm-1": 130, "symmetry": "B2 (∥ b)", "relative_intensity": 0, "raman_active": true, "kinetic_energy": "I 73%, O 27%", "motion": "shifts HIO₃ groups"}, {"frequency_cm-1": 132, "symmetry": "A", "relative_intensity": null, "raman_active": true, "kinetic_energy": "O 75%, I 25%", "motion": "turns HIO₃ groups"}, {"frequency_cm-1": 139, "symmetry": "B2 (∥ b)", "relative_intensity": 0, "raman_active": true, "kinetic_energy": "I 54%, O 46%", "motion": "shifts HIO₃ groups"}, {"frequency_cm-1": 151, "symmetry": "A", "relative_intensity": null, "raman_active": true, "kinetic_energy": "I 59%, O 41%"}, {"frequency_cm-1": 167, "symmetry": "B1 (∥ c)", "relative_intensity": 1, "raman_active": true, "kinetic_energy": "O 88%", "motion": "turns HIO₃ groups"}, {"frequency_cm-1": 167, "symmetry": "B3 (∥ a)", "relative_intensity": 1, "raman_active": true, "kinetic_energy": "O 89%", "motion": "turns HIO₃ groups"}, {"frequency_cm-1": 168, "symmetry": "B2 (∥ b)", "relative_intensity": 1, "raman_active": true, "kinetic_energy": "O 60%, I 40%", "motion": "turns HIO₃ groups"}, {"frequency_cm-1": 181, "symmetry": "A", "relative_intensity": null, "raman_active": true, "kinetic_energy": "O 88%", "motion": "turns HIO₃ groups"}, {"frequency_cm-1": 185, "symmetry": "B1 (∥ c)", "relative_intensity": 0, "raman_active": true, "kinetic_energy": "O 91%", "motion": "turns HIO₃ groups"}, {"frequency_cm-1": 191, "symmetry": "B3 (∥ a)", "relative_intensity": 2, "raman_active": true, "kinetic_energy": "O 91%", "motion": "turns HIO₃ groups"}, {"frequency_cm-1": 210, "symmetry": "B2 (∥ b)", "relative_intensity": 0, "raman_active": true, "kinetic_energy": "O 93%", "motion": "turns HIO₃ groups"}, {"frequency_cm-1": 214, "symmetry": "A", "relative_intensity": null, "raman_active": true, "kinetic_energy": "O 88%", "motion": "turns HIO₃ groups"}, {"frequency_cm-1": 236, "symmetry": "B3 (∥ a)", "relative_intensity": 0, "raman_active": true, "kinetic_energy": "O 85%", "motion": "turns HIO₃ groups"}, {"frequency_cm-1": 238, "symmetry": "B2 (∥ b)", "relative_intensity": 9, "raman_active": true, "kinetic_energy": "O 93%", "motion": "turns HIO₃ groups"}, {"frequency_cm-1": 242, "symmetry": "B1 (∥ c)", "relative_intensity": 0, "raman_active": true, "kinetic_energy": "O 85%", "motion": "turns HIO₃ groups"}, {"frequency_cm-1": 298, "symmetry": "A", "relative_intensity": null, "raman_active": true, "kinetic_energy": "O 90%", "motion": "bends HIO₃ groups"}, {"frequency_cm-1": 299, "symmetry": "B2 (∥ b)", "relative_intensity": 11, "raman_active": true, "kinetic_energy": "O 86%", "motion": "bends HIO₃ groups"}, {"frequency_cm-1": 316, "symmetry": "B3 (∥ a)", "relative_intensity": 3, "raman_active": true, "kinetic_energy": "O 82%, I 17%", "motion": "bends HIO₃ groups"}, {"frequency_cm-1": 317, "symmetry": "A", "relative_intensity": null, "raman_active": true, "kinetic_energy": "O 93%", "motion": "bends HIO₃ groups"}, {"frequency_cm-1": 322, "symmetry": "B1 (∥ c)", "relative_intensity": 6, "raman_active": true, "kinetic_energy": "O 87%", "motion": "bends HIO₃ groups"}, {"frequency_cm-1": 329, "symmetry": "A", "relative_intensity": null, "raman_active": true, "kinetic_energy": "O 89%", "motion": "bends HIO₃ groups"}, {"frequency_cm-1": 340, "symmetry": "B3 (∥ a)", "relative_intensity": 0, "raman_active": true, "kinetic_energy": "O 91%", "motion": "bends HIO₃ groups"}, {"frequency_cm-1": 341, "symmetry": "B2 (∥ b)", "relative_intensity": 0, "raman_active": true, "kinetic_energy": "O 91%", "motion": "bends HIO₃ groups"}, {"frequency_cm-1": 350, "symmetry": "B2 (∥ b)", "relative_intensity": 5, "raman_active": true, "kinetic_energy": "O 94%", "motion": "bends HIO₃ groups"}, {"frequency_cm-1": 370, "symmetry": "B1 (∥ c)", "relative_intensity": 0, "raman_active": true, "kinetic_energy": "O 92%", "motion": "bends HIO₃ groups"}, {"frequency_cm-1": 382, "symmetry": "B3 (∥ a)", "relative_intensity": 0, "raman_active": true, "kinetic_energy": "O 93%", "motion": "bends HIO₃ groups"}, {"frequency_cm-1": 389, "symmetry": "B1 (∥ c)", "relative_intensity": 0, "raman_active": true, "kinetic_energy": "O 94%", "motion": "bends HIO₃ groups"}, {"frequency_cm-1": 599, "symmetry": "B2 (∥ b)", "relative_intensity": 8, "raman_active": true, "kinetic_energy": "O 62%, H 33%", "motion": "stretches I–O"}, {"frequency_cm-1": 601, "symmetry": "A", "relative_intensity": null, "raman_active": true, "kinetic_energy": "O 61%, H 31%", "motion": "stretches I–O"}, {"frequency_cm-1": 602, "symmetry": "B1 (∥ c)", "relative_intensity": 3, "raman_active": true, "kinetic_energy": "O 81%", "motion": "stretches I–O"}, {"frequency_cm-1": 610, "symmetry": "B3 (∥ a)", "relative_intensity": 12, "raman_active": true, "kinetic_energy": "O 51%, H 43%"}, {"frequency_cm-1": 624, "symmetry": "B1 (∥ c)", "relative_intensity": 4, "raman_active": true, "kinetic_energy": "H 86%", "motion": "bends HIO₃ groups"}, {"frequency_cm-1": 634, "symmetry": "B2 (∥ b)", "relative_intensity": 2, "raman_active": true, "kinetic_energy": "H 58%, O 36%", "motion": "bends HIO₃ groups"}, {"frequency_cm-1": 642, "symmetry": "A", "relative_intensity": null, "raman_active": true, "kinetic_energy": "H 66%, O 31%", "motion": "bends HIO₃ groups"}, {"frequency_cm-1": 655, "symmetry": "B3 (∥ a)", "relative_intensity": 0, "raman_active": true, "kinetic_energy": "H 49%, O 46%"}, {"frequency_cm-1": 686, "symmetry": "A", "relative_intensity": null, "raman_active": true, "kinetic_energy": "O 89%", "motion": "stretches I–O"}, {"frequency_cm-1": 688, "symmetry": "B2 (∥ b)", "relative_intensity": 7, "raman_active": true, "kinetic_energy": "O 86%", "motion": "stretches I–O"}, {"frequency_cm-1": 700, "symmetry": "B1 (∥ c)", "relative_intensity": 30, "raman_active": true, "kinetic_energy": "O 89%", "motion": "stretches I–O antisymmetrically"}, {"frequency_cm-1": 750, "symmetry": "B3 (∥ a)", "relative_intensity": 7, "raman_active": true, "kinetic_energy": "O 86%", "motion": "stretches I–O"}, {"frequency_cm-1": 758, "symmetry": "A", "relative_intensity": null, "raman_active": true, "kinetic_energy": "O 90%", "motion": "stretches I–O"}, {"frequency_cm-1": 783, "symmetry": "B3 (∥ a)", "relative_intensity": 5, "raman_active": true, "kinetic_energy": "O 87%", "motion": "stretches I–O"}, {"frequency_cm-1": 788, "symmetry": "B1 (∥ c)", "relative_intensity": 7, "raman_active": true, "kinetic_energy": "O 92%", "motion": "stretches I–O symmetrically"}, {"frequency_cm-1": 831, "symmetry": "B2 (∥ b)", "relative_intensity": 2, "raman_active": true, "kinetic_energy": "O 87%", "motion": "stretches I–O"}, {"frequency_cm-1": 1195, "symmetry": "A", "relative_intensity": null, "raman_active": true, "kinetic_energy": "H 95%", "motion": "bends HIO₃ groups"}, {"frequency_cm-1": 1196, "symmetry": "B2 (∥ b)", "relative_intensity": 0, "raman_active": true, "kinetic_energy": "H 95%", "motion": "bends HIO₃ groups"}, {"frequency_cm-1": 1198, "symmetry": "B1 (∥ c)", "relative_intensity": 2, "raman_active": true, "kinetic_energy": "H 94%", "motion": "bends HIO₃ groups"}, {"frequency_cm-1": 1198, "symmetry": "B3 (∥ a)", "relative_intensity": 2, "raman_active": true, "kinetic_energy": "H 94%", "motion": "bends HIO₃ groups"}, {"frequency_cm-1": 3117, "symmetry": "A", "relative_intensity": null, "raman_active": true, "kinetic_energy": "H 94%", "motion": "stretches O–H"}, {"frequency_cm-1": 3121, "symmetry": "B2 (∥ b)", "relative_intensity": 100, "raman_active": true, "kinetic_energy": "H 94%", "motion": "stretches O–H"}, {"frequency_cm-1": 3150, "symmetry": "B3 (∥ a)", "relative_intensity": 14, "raman_active": true, "kinetic_energy": "H 94%", "motion": "stretches O–H"}, {"frequency_cm-1": 3150, "symmetry": "B1 (∥ c)", "relative_intensity": 14, "raman_active": true, "kinetic_energy": "H 94%", "motion": "stretches O–H"}]}, "structure": {"cell": {"a": 5.449, "b": 5.782, "c": 7.587}, "sites": [["H", "4a", 0.2411, 0.1755, 0.3678], ["I", "4a", 0.2102, 0.5916, 0.338], ["O", "4a", 0.0724, 0.9748, 0.2566], ["O", "4a", 0.1, 0.6657, 0.5538], ["O", "4a", 0.16, 0.6968, 0.9203]], "relaxed_in": "r²SCAN+rVV10", "starting_structure": "a measured one, of the deuterated compound, from the Crystallography Open Database"}, "ground_state": {"method": "r²SCAN+rVV10", "program": "dft", "energy_above_hull_meV_per_atom": 0, "magnetic_order": "none"}, "notes_on_the_results": {"notes": ["The Born charges, as means over directions and each element's atoms, are 0.70 for H, 4.46 for I and −1.72 for O. A line's dipole needn't follow from the mean Born charges, since their principal values run from 0.15 to 1.53 for H, from 3.56 to 5.24 for I and from −3.41 to −0.85 for O.", "The remaining notes are on the crystal's structure and ground state.", "Its volume ends 5% smaller than in the measured structure from which it began. The calculation leaves out thermal and zero-point expansion."]}, "run_times": {"this_property": ["r²SCAN+rVV10 finite-difference Γ-point phonons with their ground state (20 atoms, 36 k-points): 81 s on 16 vCPUs (AMD EPYC).", "r²SCAN DFPT permittivity and Born charges with their ground state (20 atoms, 36 k-points, further k-points of its own for the field's response): 17 s on 16 vCPUs (AMD EPYC).", "Together these used 26 vCPU-minutes."]}}